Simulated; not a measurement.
{"formula": "TeSe2", "space_group": "R-3m", "property": "Seebeck coefficient against doping and temperature", "of": {"carriers": "electrons"}, "method": {"name": "Boltzmann equation at a constant relaxation time, on r²SCAN's bands with spin–orbit coupling and without rVV10", "program": "The DFT code and BoltzTraP2 26.3.1", "known_error": "In our tests on six undoped semimetals at 300 K, it had the wrong sign in four, and missed the measured coefficients by 9 to 177 μV/K. In later tests with the DFT code on ScAs and WSi₂, whose bands overlap by over 1 eV, it had the right signs, and missed their small coefficients by up to 7 μV/K. In our tests on 18 doped crystals with gaps under 1 eV in r²SCAN, it missed 76 measured coefficients by 24 μV/K in the median, and nine in ten by under 100."}, "notes": ["BoltzTraP2 interpolated the bands from 575 k-points that symmetry leaves distinct, and misses further points near the edges by about 4 meV.", "The undoped values hang on the gap, and the coefficient above all on the assumption that electrons and holes have the same relaxation time.", "Each mass is that of one parabolic band with as many electrons and the same conductivity or Seebeck coefficient. Those are of the electrons alone, and count the undoped crystal's own among them.", "The values without an axis are for grains of all orientations side by side.", "While one sign of carrier conducts, the coefficient depends on how the relaxation time changes with energy, and not on its length. The second set of values has scattering in proportion to the density of states, which in doped crystals missed measurements by more, nearly always falling short, and sometimes had the wrong sign.", "Doping only moves the Fermi level in the static crystal's bands, which is crude at 10²¹ per cm³. Phonon drag and polarons are left out, and whether the crystal can be so doped or so heated isn't calculated.", "The remaining notes are on the crystal's structure and ground state.", "The ground state's two gaps alone don't show whether spin–orbit coupling has inverted the bands.", "With spin–orbit coupling a gap in r²SCAN+rVV10 is usually too narrow, unless the bands are inverted, so it needn't be nearer the real one than the gap without."], "caution": "Some of these results are doubtful; see the notes after them.", "values": {"net_doping_per_cm3": [1e+18, 1e+19, 1e+20, 1e+21], "seebeck_coefficient_microvolt_per_K": {"300 K": [-136, -70, -30, null], "600 K": [-49, -102, -75, null], "900 K": [-22, -54, -117, null]}, "seebeck_coefficient_with_scattering_by_density_of_states_microvolt_per_K": {"300 K": [-94, -10, 19, null], "600 K": [-66, -37, 25, null], "900 K": [-47, -39, 15, null]}, "seebeck_coefficient_by_axis_microvolt_per_K": {"a": {"300 K": [-151, -76, -31, null], "600 K": [-69, -114, -77, null], "900 K": [-40, -70, -119, null]}, "c": {"300 K": [-100, -48, -19, null], "600 K": [14, -54, -63, null], "900 K": [52, 17, -100, null]}}, "conductivity_over_relaxation_time_1e18_per_ohm_m_s": {"300 K": [0.35, 1.9, 9.0, null], "600 K": [1.3, 2.0, 8.4, null], "900 K": [3.1, 3.4, 7.7, null]}, "conductivity_over_relaxation_time_by_axis_1e18_per_ohm_m_s": {"a": {"300 K": [0.37, 2.2, 12, null], "600 K": [1.5, 2.4, 11, null], "900 K": [3.8, 4.1, 9.9, null]}, "c": {"300 K": [0.31, 1.2, 3.4, null], "600 K": [0.94, 1.2, 3.3, null], "900 K": [1.8, 1.8, 3.2, null]}}, "undoped_seebeck_coefficient_microvolt_per_K": {"300 K": -89, "600 K": -38, "900 K": -18}, "undoped_seebeck_coefficient_with_scattering_by_density_of_states_microvolt_per_K": {"300 K": -139, "600 K": -70, "900 K": -48}, "undoped_seebeck_coefficient_by_axis_microvolt_per_K": {"a": {"300 K": -127, "600 K": -58, "900 K": -36}, "c": {"300 K": -13, "600 K": 26, "900 K": 56}}, "undoped_conductivity_over_relaxation_time_1e18_per_ohm_m_s": {"300 K": 0.21, "600 K": 1.3, "900 K": 3.1}, "undoped_conductivity_over_relaxation_time_by_axis_1e18_per_ohm_m_s": {"a": {"300 K": 0.21, "600 K": 1.5, "900 K": 3.7}, "c": {"300 K": 0.21, "600 K": 0.92, "900 K": 1.8}}, "undoped_carriers_of_each_sign_per_cm3": {"300 K": 5.9e+17, "600 K": 5.8e+18, "900 K": 2e+19}, "fermi_level_above_the_conduction_band_bottom_eV": {"300 K": [0.04, 0.16, 0.41, null], "600 K": [0.09, 0.14, 0.38, null], "900 K": [0.14, 0.16, 0.33, null]}, "conductivity_mass_in_electron_masses": {"300 K": [0.1, 0.15, 0.31, null], "600 K": [0.16, 0.18, 0.34, null], "900 K": [0.24, 0.25, 0.38, null]}, "seebeck_mass_in_electron_masses": {"300 K": [0.08, 0.11, 0.21, null], "600 K": [0.12, 0.13, 0.28, null], "900 K": [0.19, 0.2, 0.34, null]}, "highest_power_factor_over_relaxation_time_1e10_W_per_m_K2_s": {"300 K": 2.5, "600 K": 11, "900 K": 21}, "doping_at_that_power_factor_per_cm3": {"300 K": 2e+20, "600 K": 3e+20, "900 K": 4e+20}, "seebeck_coefficient_at_that_power_factor_microvolt_per_K": {"300 K": -43, "600 K": -83, "900 K": -108}, "with_a_coefficient_of_at_least_100_microvolt_per_K": {"highest_power_factor_over_relaxation_time_1e10_W_per_m_K2_s": {"300 K": 0.91, "600 K": 3.1}, "doping_at_that_power_factor_per_cm3": {"300 K": 4e+18, "600 K": 2e+19}, "seebeck_coefficient_at_that_power_factor_microvolt_per_K": {"300 K": -100, "600 K": -100}}, "gap_of_these_bands_eV": 0.07}, "structure": {"cell": {"a": 3.937, "c": 37.108}, "sites": [["Te", "3a", 0, 0, 0], ["Te", "3b", 0, 0, 0.5], ["Se", "6c", 0, 0, 0.1217], ["Se", "6c", 0, 0, 0.2884]], "relaxed_in": "r²SCAN+rVV10", "starting_structure": "a calculated one from the Alexandria database"}, "ground_state": {"method": "r²SCAN+rVV10", "program": "dft", "energy_above_hull_meV_per_atom": 14, "magnetic_order": "none"}, "notes_on_the_results": {"notes": ["The undoped crystal's own electrons and holes change the coefficient by 10 μV/K or more up to 10¹⁸ per cm³ at 300 K, up to 10¹⁹ at 600 K and up to 10¹⁹ at 900 K, and the second set's often at heavier doping and lower temperature too. Those values hang on the gap, and on giving electrons and holes the same relaxation time. r²SCAN usually makes a gap too narrow. HSE06 gives these bands a gap of 0.21 eV.", "The bands have a gap of 0.07 eV, against a gap of 0.21 eV without spin–orbit coupling. A narrow gap or an overlap can change much with the method, and these results with it.", "Within 0.3 eV of their bottom, the conduction bands have minima at Γ (one valley).", "A null Seebeck coefficient at one doping is where the Fermi level would lie over 0.5 eV beyond the gap, which wasn't calculated.", "The highest power factor is sought among the dopings of 10¹⁷ to 10²¹ per cm³ that give the coefficient the carriers' own sign, and leave the Fermi level within 0.5 eV of the gap. At 300, 600 and 900 K it is still rising at one of those limits. At 300 and 600 K its coefficient is under 100 μV/K in size, so the carriers' own conduction of heat would leave a poor thermoelectric.", "The remaining notes are on the crystal's structure and ground state.", "The crystal's relaxation began in space group C2/m with 6 atoms in the primitive cell, and ended within 0.03 Å of the higher symmetry of space group R-3m.", "The crystal lies 14 meV per atom above another structure of this formula, one from the Materials Project in space group C2, whose strongest bonds, judged by their lengths, form chains.", "In r²SCAN+rVV10, a gap as narrow as this crystal's is often half the real one, or less."]}, "run_times": {"this_property": ["r²SCAN single point, 2 runs (6 atoms): 6 s (72 k-points) and 10 s (240 k-points) on 4 vCPUs (AMD EPYC).", "r²SCAN single point with band energies (6 atoms, 128 k-points, bands at 219 k-points): 10 s on 16 vCPUs (AMD EPYC).", "r²SCAN single point with band energies, 2 runs (6 atoms, 128 k-points): 5 s (bands at 15 k-points) and 6 s (bands at 21 k-points) on 4 vCPUs (AMD EPYC).", "r²SCAN+SOC single point with band energies, 3 runs (6 atoms, 120 k-points): from 21 s (bands at 69 k-points) to 58 s (bands at 268 k-points) on 16 vCPUs (Intel Xeon), summing to 2.2 min.", "BoltzTraP2, band interpolation and Boltzmann transport (6 atoms, 8 bands, 575 irreducible k-points): 9 s on 4 vCPUs (AMD EPYC).", "BoltzTraP2, band interpolation and search for valleys (6 atoms, 8 bands, 575 irreducible k-points): 5 s on 4 vCPUs (AMD EPYC).", "Together these used 40 vCPU-minutes."]}}